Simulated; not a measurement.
{"formula": "Na3LaAc2S6", "space_group": "C2/m", "property": "orbital make-up of the electronic states", "method": {"name": "r²SCAN+rVV10, with Löwdin's projections of the states", "program": "our DFT code", "known_error": "In our tests on 61 crystals, our DFT code and VASP agreed within 0.05 eV on a centre and 1 point on a share nine times in ten, but another choice of orbitals often changes a share by 10 to 60% of itself, and typically moves a centre by 0.1 eV, or by 0.3 for an early metal's d and 0.7 for a metal's p."}, "notes": ["Our DFT code projects the states on free atoms' orbitals, made orthogonal by Löwdin's method, and our own script averages over energy, so counts and shares are approximate.", "A shell's centre is the mean energy of the middle 80% of its filled states, over all its element's atoms, and its marks are the means around their 10% and 90% points. Its count includes its share of the bonds, so a formally empty shell has one too.", "The shares of the highest filled and the lowest empty state are means over any states that are degenerate with them. Those within 0.3 eV can differ, since a flatter band nearby can outweigh that state.", "The rest of the states lies in shells that aren't named, such as most elements' outer s, or in no orbital, as between the atoms. Most metals' empty p shells aren't projected on, so their neighbours' counts and shares take in part of that weight.", "The d shells of La and Ac are wide enough to take in part of the neighbours' states, so their weight in the filled states can be too high.", "The f shell of La is empty in the free atom, so its count is mixed in from other states, and its weight in the filled states depends much on the projection.", "The f shell of Ac is empty in the free atom, so its count is mixed in from other states, and its weight in the filled states depends much on the projection.", "The values leave out spin–orbit coupling.", "The remaining notes are on the crystal's structure and ground state.", "The gap in r²SCAN+rVV10 is typically 20 to 30% too narrow, by our tests."], "values": {"filled_shells": {"La 5d": {"electrons_per_atom": 1.7, "centre_eV": null, "lower_mark_eV": null, "upper_mark_eV": -0.7}, "La 4f": {"electrons_per_atom": 0.2, "centre_eV": -0.62, "lower_mark_eV": -3.5, "upper_mark_eV": -0.1}, "Ac 6d": {"electrons_per_atom": 1.8, "centre_eV": null, "lower_mark_eV": null, "upper_mark_eV": -0.7}, "Ac 5f": {"electrons_per_atom": 0.5, "centre_eV": -1.79, "lower_mark_eV": -10.1, "upper_mark_eV": -0.2}, "S 3p": {"electrons_per_atom": 4.8, "centre_eV": -1.03, "lower_mark_eV": -2.0, "upper_mark_eV": -0.2}}, "shares_within_0.3_eV_of_the_valence_band_top_percent": {"S 3p": 90, "Ac 5f": 4, "La 4f": 1, "Ac 6d": 1, "La 5d": 1, "the rest": 3}, "shares_within_0.3_eV_of_the_conduction_band_bottom_percent": {"Ac 6d": 45, "La 5d": 32, "S 3p": 10, "La 4f": 2, "Ac 5f": 2, "the rest": 10}, "shares_of_the_highest_filled_state_percent": {"S 3p": 90, "Ac 5f": 5, "La 4f": 3, "the rest": 2}, "shares_of_the_lowest_empty_state_percent": {"Ac 6d": 51, "La 5d": 31, "S 3p": 9, "the rest": 10}}, "structure": {"cell": {"a": 18.098, "b": 4.299, "c": 8.244, "beta": 99.58}, "sites": [["Na", "2a", 0, 0, 0], ["Na", "4i", 0.3355, 0, 0.6679], ["La", "2c", 0, 0, 0.5], ["Ac", "4i", 0.3338, 0, 0.1705], ["S", "4i", 0.1626, 0, 0.5797], ["S", "4i", 0.1669, 0, 0.0804], ["S", "4i", 0.4995, 0, 0.2612]], "relaxed_in": "r²SCAN+rVV10", "starting_structure": "a calculated one from the Alexandria database"}, "ground_state": {"method": "r²SCAN+rVV10", "program": "our DFT code", "energy_above_hull_meV_per_atom": 7, "magnetic_order": "none"}, "notes_on_the_results": {"notes": ["Part of La 5d lies far down, among the s bands, which pull its lower mark down to −10.6 eV, and can pull its centre too, which comes out at −2.41 eV, so neither is given as a value.", "Part of Ac 6d lies far down, among the s bands, which pull its lower mark down to −11.0 eV, and can pull its centre too, which comes out at −2.96 eV, so neither is given as a value.", "Energies are from the valence-band top, and states are counted down to −12 eV, or −17 for La 5d, Ac 6d and S 3p. A shell may have gaps between its marks, so its centre is a mean and needn't be a level. Weight in a distant band can pull a mark far out, and the centre too."]}, "run_times": {"this_property": ["Our DFT code, r²SCAN+rVV10 single point with density of states (12 atoms, 108 k-points, 1,183-point k-mesh for the density of states): 1.7 min on 16 vCPUs (Intel Xeon)."]}}